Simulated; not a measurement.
{"formula": "La2NiAl7", "space_group": "I4_1md", "property": "optical response and colour of a metal", "method": {"name": "r²SCAN", "program": "dft", "known_error": "In our tests on 21 metals, its reflectance near 633 nm missed the measured one by 4 percentage points in the median, but by 19 to 28 in copper, TiN and AuAl₂, and in an earlier test by 38 in VN."}, "notes": ["The spectrum is that of independent particles, without local fields or spin–orbit coupling. The free electrons' damping isn't calculated, but taken as 0.1 eV. The transitions between bands are smeared by 0.1 eV, and their lifetimes, which would smooth peaks and dips, are left out.", "A reflectance is a flat surface's at normal incidence, and the colour is that of its mirror reflection in daylight. They and ε are means over polarisations. The film is free-standing and has that mean ε, and the sunlight is AM1.5G. The sphere is far smaller than the wavelength, and a value for a range is a mean over photon energy.", "r²SCAN misplaces the f levels of La, so the transitions from or to them are unreliable.", "The lowest plasmon is taken as the first energy at which ε₁ rises through zero with an ε₂ under 2, or under 5 if that zero is sharp. The strongest peak of energy loss can lie far higher. Over 8 eV ε₁ often grazes zero, so the plasmon can be many eV wide, and another zero could have counted. Its energy hasn't been tested against measurement."], "values": {"unscreened_plasma_energy_of_free_electrons_eV": 3.16, "least_unscreened_plasma_energy_over_polarisations_eV": 2.72, "polarisation_of_plasmon_and_onset": "across c", "lowest_plasmon_eV": 13.73, "interband_onset_eV": null, "reflectance_percent": {"450 nm": 57, "550 nm": 57, "633 nm": 59, "650 nm": 59}, "permittivity_at_633_nm": {"ε1": -2.7, "ε2": 25}, "interband_ε2": {"0.5 eV": 79, "0.75 eV": 49, "1 eV": 45, "1.25 eV": 37, "1.5 eV": 33, "2 eV": 25, "3 eV": 18, "5 eV": 7.1}, "plasmonic_quality_−ε1/ε2_at_633_nm": 0.11, "colour_CIELAB": {"L*": 80, "a*": 2, "b*": 0, "C*": 2}, "sunlight_absorbed_by_an_opaque_piece_percent": 39, "daylight_through_a_10_nm_film_percent": 20, "width_of_hyperbolic_range_eV": 0.0, "absorption_of_a_small_sphere_in_water_um2_per_um3": {"400 to 700 nm": 12, "700 to 1350 nm": 4.2}, "mean_interband_ε2_from_800_to_2500_nm": 46}, "structure": {"cell": {"a": 6.136, "c": 21.408}, "sites": [["La", "4a", 0, 0, 0], ["La", "4a", 0, 0, 0.4968], ["Ni", "4a", 0, 0, 0.681], ["Al", "4a", 0, 0, 0.1836], ["Al", "4a", 0, 0, 0.3036], ["Al", "4a", 0, 0, 0.7912], ["Al", "16c", 0.2276, 0.2594, 0.8731]], "relaxed_in": "r²SCAN", "starting_structure": "a calculated one from the Materials Project"}, "ground_state": {"method": "r²SCAN", "program": "dft", "energy_above_hull_meV_per_atom": 13, "magnetic_order": "none"}, "notes_on_the_results": {"notes": ["The free electrons' plasma energy is 3.16 eV (3.4 across c and 2.7 along c). The plasmon is given for light polarised across c, where the crystal conducts best. That polarisation's ε₁ first rises through zero at 0.71 eV, but with an ε₂ of 49 that is too damped to count as a plasmon. The lowest zero that is sharp, or has little loss, is the plasmon at 13.73 eV.", "For light polarised across c, the ε₂ of the transitions between bands is already over 1 at 0.3 eV, the lowest energy that is looked at, so no onset is given. A clear window, in which it stays under 1 just above the plasmon, is looked for only where the plasmon lies under 5 eV.", "At 633 nm, depending on the polarisation, it reflects 61% across c and 57% along c, a contrast of 4 points.", "The absorption of a small sphere of it in water has no strong, clear peak between 0.5 and 5 eV, but rises to 69 μm² per μm³ by 5 eV. The sphere's plasmon needs ε₁ near −3.5 and a small ε₂.", "From 0.72 eV to 1.43 eV, ε₁ is negative for one polarisation and positive for another, and that is the widest of several such stretches. But to count as hyperbolic it has to be larger in size than ε₂ in both, and no such range is 0.05 eV wide. Within that stretch it comes nearest at 0.94 eV, where ε is 6.4 + 49i across c and −6.2 + 48i along c."]}, "run_times": {"this_property": ["r²SCAN single point with independent-particle optics (20 atoms, 147 k-points, 235 bands, k·p interpolation between the k-points): 3.1 min on 4 vCPUs (AMD EPYC)."]}}